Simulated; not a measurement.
{"formula": "PN2H", "space_group": "P2/c", "property": "spin–orbit splittings at the band edges", "method": {"name": "r²SCAN with spin–orbit coupling", "program": "dft", "known_error": "In our tests on 11 semiconductors with no atom heavier than tellurium, r²SCAN's split-off energies were typically 5% under the measured ones (in Carrier and Wei, arXiv:cond-mat/0403409), while its gaps are usually too narrow, and its spin splittings have had only one test against measurement (Sakano et al., arXiv:1205.3005)."}, "notes": ["The bands, and so the gap, were made self-consistent with spin–orbit coupling, with no atom moved.", "The crystal has an inversion, which with time reversal keeps every level twofold, so no band's spins are split.", "Coordinates of k are in the reciprocal axes of the conventional cell.", "The remaining notes are on the crystal's structure and ground state.", "A real form can lie above another if it is made at high pressure or temperature. DFT can also misrank two forms, as r²SCAN puts rutile above anatase, and hcp Co above bcc.", "The gap in r²SCAN is typically 20 to 30% too narrow, by our tests."], "structure": {"cell": {"a": 7.924, "b": 4.845, "c": 8.207, "beta": 108.64}, "sites": [["P", "4g", 0.182, 0.1884, 0.3824], ["P", "4g", 0.3177, 0.2934, 0.7679], ["N", "2e", 0, 0.2797, 0.25], ["N", "2f", 0.5, 0.8022, 0.25], ["N", "4g", 0.1654, 0.2832, 0.5726], ["N", "4g", 0.245, 0.1246, 0.8976], ["N", "4g", 0.3382, 0.3805, 0.3401], ["H", "4g", 0.0374, 0.3053, 0.5716], ["H", "4g", 0.46, 0.2909, 0.3677]], "relaxed_in": "r²SCAN", "starting_structure": "a calculated one from the Materials Project"}, "values": {"r²SCAN_gap_without_the_coupling_eV": 5.5, "r²SCAN_gap_with_the_coupling_eV": 5.5, "valence_top_at": "zone-boundary point k = (0.5, 0, 0)", "conduction_bottom_at": "zone-boundary point k = (0.5, 0, 0)", "valence_spin_splitting_meV": 0, "valence_spin_splitting_coefficient_α_eV_Å": 0, "conduction_spin_splitting_meV": 0, "conduction_spin_splitting_coefficient_α_eV_Å": 0}, "ground_state": {"method": "r²SCAN", "program": "dft", "energy_above_hull_meV_per_atom": 9, "magnetic_order": "none"}, "notes_on_the_results": {"notes": ["Without the coupling, neither edge is a threefold level that lies clear of the other bands, so no split-off energy is given.", "The remaining notes are on the crystal's structure and ground state.", "The crystal lies 9 meV per atom above another structure of this formula, one from the Materials Project in space group P2_12_12_1."]}, "run_times": {"this_property": ["r²SCAN+SOC single point with band energies (32 atoms, 32 k-points, with a search for the band edges over many further k-points): 17 s on 16 vCPUs (AMD EPYC)."]}}